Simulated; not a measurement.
{"formula": "CaMgSi2", "space_group": "Pnma", "property": "relaxed structure and formation energy", "method": {"name": "r²SCAN", "program": "dft", "known_error": "On alloys and other crystals with few anions or none in our tests, it missed measured formation enthalpies by 0.05 eV per atom and volumes by 1.5% on average. Its competing phases and elements may have used one too. Put on one zero, their energies agreed within 0.13 meV per atom in nine of ten, but about one magnetic run in fifty ended in another state."}, "notes": ["A learned potential took the relaxation's first steps, and DFT finished it. No distortion of lower symmetry was looked for, except any that an order of spins or orbitals brings, so the crystal may be unstable against one.", "The hull is built from a list of measured and predicted phases of these elements, in the same method. Most of those were relaxed by a learned potential and then loosely by DFT, which in a few left the potential's cell as it was.", "The states at the Fermi level are averaged over about 0.1 eV.", "A label such as Si1 counts that element's sites, in the structure's order.", "The formation energy is relative to fcc Ca, hcp Mg and diamond Si.", "Our list of phases has no other structure of this formula, so none was compared."], "values": {"formation_energy_eV_per_atom": -0.365, "energy_above_hull_meV_per_atom": 27, "cohesive_energy_eV_per_atom": 3.65, "band_gap_eV": 0.0, "states_at_fermi_level_per_eV_per_atom": 0.19, "unenhanced_sommerfeld_coefficient_mJ_per_K2_per_mol_of_atoms": 0.46, "density_g_per_cm3": 2.38, "volume_Å3_per_atom": 21.03, "magnetic_order": "none", "dimensions_of_bonding": 3, "is_polar": false, "nearest_neighbours_Å": {"Si–Si": 2.37, "Mg–Si": 2.64, "Ca–Si": 3.09}, "neighbours": {"Ca": "9 Si at 3.09 to 3.43 Å and 5 Mg at 3.29 to 3.58 Å", "Mg": "5 Si (1 at 2.64, 2 at 2.68 and 2 at 2.80 Å), 2 Mg at 3.22 Å and 5 Ca at 3.29 to 3.58 Å", "Si1": "2 Si at 2.37 and 2.42 Å, 3 Mg (1 at 2.64 and 2 at 2.80 Å) and 4 Ca (2 at 3.13 and 2 at 3.23 Å)", "Si2": "2 Si at 2.37 and 2.42 Å (108° apart), 2 Mg at 2.68 Å and 5 Ca (2 at 3.09, 1 at 3.30 and 2 at 3.43 Å)"}, "lowest_mixture_of_other_formulas": [{"formula": "CaSi2", "space_group": "R-3m", "share_of_atoms": 0.5, "formation_energy_eV_per_atom": -0.431, "structure_is_from": "the Materials Project"}, {"formula": "Mg2Si", "space_group": "Fm-3m", "share_of_atoms": 0.25, "formation_energy_eV_per_atom": -0.204, "structure_is_from": "the Materials Project"}, {"formula": "CaMgSi", "space_group": "Pnma", "share_of_atoms": 0.25, "formation_energy_eV_per_atom": -0.503, "structure_is_from": "the Materials Project"}], "energy_above_that_mixture_meV_per_atom": 27}, "structure": {"cell": {"a": 6.792, "b": 4.399, "c": 11.263}, "sites": [["Ca", "4c", 0.1426, 0.25, 0.1512], ["Mg", "4c", 0.1455, 0.25, 0.4434], ["Si", "4c", 0.0307, 0.25, 0.6671], ["Si", "4c", 0.1772, 0.25, 0.8585]], "relaxed_in": "r²SCAN", "before_relaxation": {"source": "a calculated one from the Alexandria database", "space_group": "Pnma", "cell": {"a": 6.764, "b": 4.409, "c": 11.341}, "sites": [["Ca", "4c", 0.1474, 0.25, 0.1531], ["Mg", "4c", 0.148, 0.25, 0.4457], ["Si", "4c", 0.0272, 0.25, 0.6686], ["Si", "4c", 0.1718, 0.25, 0.8614]]}}, "notes_on_the_results": {"notes": ["No moments survive from a start with parallel spins.", "It has no gap, as the valence and conduction bands overlap, by at least 0.40 eV."]}, "run_times": {"relaxation_and_ground_state": ["The learned potential PET-MAD, first guess at the structure, which DFT may not use (16 atoms): 11 s on 4 vCPUs (AMD EPYC).", "r²SCAN single point, 2 runs (16 atoms): 11 s (96 k-points, light settings) and 19 s (30 k-points, spin-polarised) on 4 vCPUs (AMD EPYC).", "r²SCAN single point, 2 runs (16 atoms): 7 s (96 k-points, spin-polarised, light settings) and 11 s (288 k-points) on 16 vCPUs.", "r²SCAN relaxation (16 atoms, 126 k-points, 6 steps): 14 s on 16 vCPUs (AMD EPYC).", "r²SCAN single point with band energies, 4 runs (16 atoms, 140 k-points): from 9 s (bands at 25 k-points) to 29 s (bands at 411 k-points) on 16 vCPUs (AMD EPYC), summing to 74 s.", "Together these used 31 vCPU-minutes."]}}